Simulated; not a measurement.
{"material": "amorphous C₅₄Si₂₈N₁₈ at 2.683 g/cm³", "family": "covalent amorphous films", "design": {"base": "C", "second": "N", "second_percent": 18, "third": "Si", "third_percent": 28, "fourth": null, "fourth_percent": 0, "packing": 90}, "nominal_atomic_percent": {"C": 54.0, "N": 18.0, "Si": 28.0}, "method": "One cell of this glass, which learned potentials quenched from the melt and DFT then relaxed. One cell's values scatter about the glass's. Springs hindered gas molecules from forming while it was hot, and where there is Si they also hinder any O from bonding to C or H. The density is an input. So fast a quench leaves far more dangling bonds than a real film has, and the composition may really crystallise or unmix. VASP then calculated the cells in r²SCAN+rVV10 at one k-point, without spin. A learned potential proposes how the ions follow a strain or a field, and directions in which it slides are pinned. That can leave one cell's modulus a fifth too high. The moduli are Voigt's averages, an upper bound. Neighbours are counted within 0.4 Å of the sum of their covalent radii but not across four-membered rings, and their means are over the atoms other than hydrogen. The mean bond length averages each kind of bond's median, and leaves out bonds to hydrogen. The formation energy is from the elements' crystals and molecules, with no correction. The electrons' responses are plain r²SCAN's. The spectrum is of independent electrons on a finer mesh, with the empty bands raised by HSE06's shift. The index is at 633 nm, from ε∞ in a finite field, with that spectrum's dispersion.", "check_against_measurements": {"summary": "Against measurements on deposited films, at their measured densities, this method's mean error, and its root-mean-square error in a change, were: Young's modulus 15% high and 31% (9 cases, and 4 with no value); index 31% high and 76% (10 cases, and 7 with no value); dielectric constant κ 4% low and 23% (13 cases, and 1 with no value). Over amorphous materials of all sorts, they were 1% high and 2% for 50 bond lengths, and 1% high and 13% for 53 coordination numbers. The index did no better than predicting no change. No formation energy or thermal conductivity was compared.", "properties": {"Young's modulus": {"bar": "missed, with an error in a change of 31%, against a bar of 22% and 143% for predicting no change", "least_change_taken_as_resolved": "37%"}, "dielectric constant κ": {"bar": "missed, with an error in a change of 23%, against a bar of 15% and 40% for predicting no change", "least_change_taken_as_resolved": "27%"}, "mean bond length": {"bar": "missed, with an error in a change of 2.7% among films, against a bar of 2% and 22% for predicting no change", "least_change_taken_as_resolved": "4%"}, "mean coordination number": {"bar": "missed, with an error in a change of 13% (15% among films), against a bar of 10% and 69% for predicting no change", "least_change_taken_as_resolved": "17%"}}, "failed": {"refractive index": "an error in a change of 76%, against a bar of 3.5% and 18% for predicting no change"}}, "atoms_in_the_cell": {"C": 54, "N": 18, "Si": 28}, "density_g_per_cm3": 2.683, "youngs_modulus_gpa": 276.066, "mean_coordination": 3.44, "mean_bond_length_angstrom": 1.7, "formation_energy_ev_per_atom": 0.038, "pressure_gpa": -3.72, "bulk_modulus_gpa": 164.193, "shear_modulus_gpa": 113.163, "hse06_gap_between_levels_at_gamma_ev": 0.466, "failures": ["It gave no response to a field. Its gap in r²SCAN is under 0.25 eV, which is too narrow for a finite field."], "structure_from_the_learned_potential": {"cubic_cell_side_angstrom": 10.145, "positions_angstrom": {"C": [[4.381, 4.913, 8.737], [6.523, 4.21, 8.238], [7.433, 7.913, 6.297], [0.969, 2.714, 8.072], [5.904, 9.82, 7.122], [1.134, 2.855, 3.611], [5.52, 4.082, 9.161], [3.172, 2.309, 8.445], [2.099, 2.004, 7.585], [3.24, 4.199, 3.731], [7.626, 6.869, 10.028], [10.086, 3.046, 4.508], [3.859, 5.191, 4.488], [4.387, 6.466, 6.388], [5.564, 6.518, 5.355], [6.488, 7.164, 0.627], [0.245, 3.592, 0.227], [3.829, 3.785, 2.496], [2.313, 0.653, 1.844], [7.147, 7.918, 7.696], [8.856, 3.677, 7.908], [2.23, 5.12, 6.39], [8.926, 3.431, 3.918], [0.285, 6.35, 8.814], [10.045, 3.13, 7.238], [2.679, 3.19, 9.64], [5.302, 9.078, 5.859], [8.963, 3.934, 2.53], [5.012, 9.585, 2.938], [8.629, 5.964, 0.499], [0.36, 3.364, 5.88], [5.836, 8.583, 8.135], [7.604, 4.931, 5.211], [4.857, 5.645, 7.568], [3.363, 5.614, 5.757], [5.023, 4.422, 2.047], [8.074, 7.391, 8.681], [6.11, 5.136, 7.229], [9.506, 7.48, 8.453], [6.248, 7.975, 5.288], [7.557, 3.258, 7.871], [6.484, 6.618, 2.153], [0.5, 8.297, 1.444], [5.468, 5.641, 2.722], [2.101, 3.67, 4.337], [1.622, 4.04, 5.637], [1.195, 3.107, 9.436], [10.144, 9.959, 3.769], [3.067, 4.64, 9.108], [9.343, 0.903, 1.154], [7.752, 3.644, 4.759], [1.443, 5.786, 1.701], [6.519, 5.478, 5.959], [4.994, 5.865, 4.052]], "N": [[8.759, 7.882, 5.76], [7.164, 1.344, 3.068], [3.237, 9.671, 7.487], [0.508, 9.808, 6.67], [4.927, 1.87, 1.133], [4.423, 2.069, 8.284], [3.93, 9.036, 0.167], [9.223, 6.636, 3.396], [7.427, 2.478, 0.326], [7.982, 8.934, 2.813], [5.376, 1.61, 5.287], [1.193, 9.698, 9.379], [8.616, 0.17, 8.562], [8.174, 0.612, 5.586], [2.843, 7.421, 8.28], [2.734, 0.451, 4.875], [6.584, 10.031, 0.514], [7.006, 2.082, 7.431]], "Si": [[6.48, 8.242, 3.3], [8.939, 2.743, 1.075], [2.732, 8.978, 8.985], [1.978, 7.407, 2.232], [4.51, 0.15, 4.688], [5.652, 8.691, 9.989], [9.372, 4.849, 9.297], [7.023, 1.843, 4.74], [2.124, 0.432, 6.568], [10.065, 9.326, 8.247], [9.476, 9.627, 5.427], [3.293, 2.349, 1.297], [7.922, 0.756, 10.072], [0.785, 10.071, 0.879], [5.925, 0.721, 1.92], [8.6, 0.393, 2.778], [3.519, 9.286, 1.836], [9.568, 8.285, 2.915], [1.596, 0.891, 3.584], [0.268, 6.679, 0.564], [0.723, 4.149, 2.021], [4.145, 8.161, 7.154], [5.387, 1.484, 7.082], [8.239, 5.668, 2.25], [5.839, 3.254, 0.623], [2.001, 5.935, 8.164], [8.961, 6.298, 5.026], [7.617, 0.485, 7.194]]}}, "structure_relaxed_by_dft": {"cubic_cell_side_angstrom": 10.145, "positions_angstrom": {"C": [[4.389, 4.944, 8.776], [6.537, 4.252, 8.286], [7.439, 7.964, 6.292], [0.955, 2.764, 8.066], [5.89, 9.844, 7.116], [1.139, 2.82, 3.599], [5.526, 4.126, 9.202], [3.151, 2.346, 8.438], [2.04, 1.999, 7.608], [3.251, 4.166, 3.742], [7.606, 6.826, 9.999], [10.086, 3.0, 4.502], [3.848, 5.177, 4.494], [4.382, 6.455, 6.389], [5.561, 6.508, 5.348], [6.477, 7.131, 0.62], [0.265, 3.573, 0.25], [3.848, 3.736, 2.528], [2.316, 0.641, 1.845], [7.147, 7.946, 7.684], [8.84, 3.68, 7.886], [2.232, 5.092, 6.39], [8.944, 3.447, 3.929], [0.302, 6.33, 8.844], [10.039, 3.159, 7.22], [2.69, 3.226, 9.646], [5.297, 9.085, 5.843], [8.971, 3.933, 2.537], [5.009, 9.58, 2.933], [8.613, 5.921, 0.493], [0.378, 3.309, 5.866], [5.825, 8.598, 8.12], [7.577, 4.893, 5.261], [4.872, 5.682, 7.587], [3.349, 5.604, 5.759], [5.035, 4.391, 2.074], [8.072, 7.406, 8.676], [6.127, 5.178, 7.27], [9.495, 7.502, 8.47], [6.249, 7.956, 5.279], [7.542, 3.279, 7.895], [6.48, 6.606, 2.157], [0.524, 8.282, 1.458], [5.463, 5.622, 2.729], [2.115, 3.635, 4.35], [1.644, 4.007, 5.631], [1.194, 3.162, 9.443], [10.142, 9.932, 3.756], [3.071, 4.665, 9.138], [9.356, 0.907, 1.142], [7.756, 3.65, 4.747], [1.425, 5.763, 1.754], [6.496, 5.438, 5.957], [4.983, 5.857, 4.059]], "N": [[8.746, 7.977, 5.754], [7.173, 1.333, 3.051], [3.219, 9.68, 7.491], [0.506, 9.822, 6.661], [4.937, 1.853, 1.095], [4.378, 2.162, 8.194], [3.932, 9.032, 0.158], [9.209, 6.626, 3.411], [7.426, 2.479, 0.337], [7.971, 8.924, 2.779], [5.37, 1.616, 5.25], [1.187, 9.697, 9.374], [8.623, 0.208, 8.545], [8.181, 0.667, 5.58], [2.83, 7.423, 8.258], [2.729, 0.458, 4.88], [6.595, 10.022, 0.508], [6.971, 2.118, 7.424]], "Si": [[6.48, 8.229, 3.292], [8.93, 2.736, 1.088], [2.722, 8.967, 8.986], [2.043, 7.376, 2.14], [4.509, 0.149, 4.669], [5.659, 8.685, 9.98], [9.355, 4.851, 9.271], [7.026, 1.829, 4.722], [2.109, 0.411, 6.565], [10.054, 9.318, 8.236], [9.46, 9.636, 5.422], [3.301, 2.306, 1.322], [7.928, 0.756, 10.066], [0.79, 10.058, 0.88], [5.927, 0.706, 1.912], [8.605, 0.373, 2.765], [3.525, 9.292, 1.829], [9.547, 8.251, 2.911], [1.583, 0.868, 3.576], [0.254, 6.663, 0.563], [0.732, 4.119, 2.062], [4.162, 8.185, 7.142], [5.357, 1.492, 7.042], [8.237, 5.676, 2.273], [5.848, 3.249, 0.621], [1.992, 5.944, 8.14], [9.156, 6.288, 5.127], [7.604, 0.528, 7.186]]}}, "run_times": ["melt and quenches on learned NEPs in LAMMPS, and an anneal on PET-MAD-S 1.6, 6 runs (100 atoms): 5,370 to 5,558 s each on 4 vCPUs (AMD EPYC).", "r²SCAN+rVV10 relaxation in VASP, 4 runs (100 atoms): 353 to 872 s each on 16 vCPUs (AMD EPYC, Intel Xeon).", "r²SCAN response to a field in VASP, with no result, 2 runs: 46 to 2,976 s each on 16 vCPUs (AMD EPYC).", "r²SCAN+rVV10 elastic constants in VASP, 4 runs (100 atoms): 578 to 1,001 s each on 16 vCPUs (AMD EPYC, Intel Xeon).", "HSE06 levels in VASP, 3 runs (100 atoms): 48 to 136 s each on 16 vCPUs (AMD EPYC, Intel Xeon).", "r²SCAN optical spectrum in VASP, 3 runs (100 atoms): 269 to 655 s each on 16 vCPUs (AMD EPYC).", "r²SCAN response to a field in VASP (100 atoms): 1,437 s on 16 vCPUs (AMD EPYC).", "r²SCAN+rVV10 force constants in VASP (100 atoms): 682 s on 16 vCPUs (AMD EPYC)."]}